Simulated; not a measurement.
{"material": "amorphous HfSiO₄", "defect": "interstitial Li", "method": "These results are calculated by density functional theory, in the hybrid HSE06 unless a key names another functional. The film is modelled by 6 periodic cells, with no surface, which were chosen from 8 for a low energy, a wide gap and few dangling bonds. First the learned potential PET-MAD-S 1.6 quenched them from the melt at about 70 K/ps, with springs to keep hot anions from pairing. r²SCAN then aged each by keeping whichever of over 100 local disturbances lowered it, and r²SCAN+rVV10 relaxed it to zero stress. Plain r²SCAN then relaxed its atoms once more. Each site is a random hollow of a cell. The film only relaxes about the defect, and isn't melted or annealed with it, so an impurity that was there during growth may be bonded otherwise. The search can move the defect by a bond or more, and to another place at each charge. Our plane-wave PAW DFT code relaxed each charge at fixed volume and spin, first in r²SCAN (500 eV) from distorted starts and from the neighbouring charges' structures, and then in HSE06 (450 eV) from the best of those, at Γ. Spin–orbit coupling and zero-point motion are left out. Charged cells have Kumagai and Oba's correction, and vertical levels that of Gake et al., both in our own code, with the film's dielectric constants from perturbation theory in r²SCAN, at Γ in one to three of its cells.", "known_error": "In our tests, mostly on vacancies, H and main-group guests in oxides and nitrides, a site's thermodynamic level in HSE06 moved by 0.05 eV in VASP at the same structures (root mean square), by 0.2 in a cell four times as large, and by 0.2 with 60% more starts, which moved a mean of six sites by 0.1. Most hardly moved, and a few by 1 eV or more. Those starts moved HSE06's vertical levels by 0.4 eV, and formation energies in both HSE06 and r²SCAN by 0.2, apart from two sites in Si₃N₄. Where we compared them, HSE06's gaps of such cells lay from about 1.5 eV under measured ones (SiO₂ and AlN) to about 1 over (Nb₂O₅), so whether a level near an edge is in a real film's gap isn't settled.", "check_against_measurements": "In HSE06, eleven vertical levels in amorphous oxides were 0.9 eV from measured absorption, photoemission and detrapping energies (root mean square), which misses our bar of 0.6, though an absorption also has the attraction that these leave out. The error in a change was 1.2 eV, against 2.1 for predicting none. HSE06's thermodynamic levels in two silicate glasses failed against redox potentials in melts: under 80% of pairs were in order, and changes were worse than predicting none. A melt compensates each charge and these cells don't, and the errors follow the defect's charge, by about 1 eV for each unit.", "definitions": "A level is the Fermi level at which two relaxed charges are equal in energy, whatever barrier lies between them. A vertical level keeps the atoms of its first charge, and has no attraction between electron and hole. Each method's edges are its own highest filled and lowest empty levels of the same cell with nothing added. They can be tail states, and they and the film's own traps can lie on the miscoordinated atoms that a fast quench leaves. U is the level at which a charge gains an electron less that at which it loses one. It is given only at sites where every carrier is on or beside the defect, and the spin on the Li changes in both steps with no bond between anions made or broken, so its mean needn't be the difference of the mean levels. A carrier counts as spread if under about half of it lies in a sphere of 15 atoms' volume. So small a cell can't hold a shallow, hydrogen-like state. A state with no unpaired electron is spin-restricted. Each method has its own state of each charge, which is the lowest that it found, except that one with a spread carrier has to be 0.7 eV lower to count, and one with a carrier trapped elsewhere 0.5 eV. Charges that weren't tried can be lower, as the film itself can trap further carriers. A bond is any contact within 0.45 Å of the covalent radii's sum that no third atom bridges at over 80°. Formation energies have the Fermi level at the method's own valence edge, and exchange atoms with bcc Li. They leave out what the glass itself gained, where undoing the defect shows a gain. If the Li held all the change, its formal valence would be the charge. An atom's spin or share is that in its Voronoi cell.", "charges_tried": ["+1", "0"], "site": "1 of 6", "place_angstrom": [7.16, 6.56, 8.56], "the_host_cells_atoms_by_number_of_bonds_in_r2scan": {"Hf": {"5": 2, "6": 12, "7": 2, "8": 2}, "O": {"2": 36, "3": 31, "4": 5}, "Si": {"4": 17, "5": 1}}, "structure_before_relaxing_made_from_the_r2scan_host": {"lattice_angstrom": [[11.572, 0.355, 0.356], [0.357, 11.033, -0.283], [0.352, -0.285, 11.253]], "positions_angstrom": {"Hf1": [3.25, 3.2, 6.67], "Hf2": [8.77, 5.44, 6.01], "Hf3": [0.59, 6.2, 6.61], "Hf4": [2.67, 8.62, 6.15], "Hf5": [2.84, 6.57, 9.41], "Hf6": [0.67, 9.71, -0.12], "Hf7": [3.5, 2.41, 3.36], "Hf8": [0.32, 1.63, 1.77], "Hf9": [6.57, 3.13, 6.55], "Hf10": [3.47, 0.75, 0.31], "Hf11": [0.49, 3.52, 4.79], "Hf12": [5.27, 6.72, 6.67], "Hf13": [10.59, 7.65, 10.1], "Hf14": [1.68, 0.74, 9.2], "Hf15": [11.48, 4.37, 10.07], "Hf16": [1.31, 0.48, 5.88], "Hf17": [6.05, 4.79, 9.26], "Hf18": [9.54, 1.51, 6.75], "O19": [0.95, 11.45, 3.17], "O20": [2.25, 2.2, 5.0], "O21": [1.36, 9.3, 1.7], "O22": [9.23, 7.22, 6.86], "O23": [10.44, 0.63, 1.52], "O24": [2.72, 4.37, 1.02], "O25": [3.57, 7.61, -0.39], "O26": [12.03, 2.6, 9.55], "O27": [6.79, 7.86, 6.3], "O28": [2.51, 6.87, 7.48], "O29": [1.27, 7.74, 10.05], "O30": [8.77, 8.81, 4.76], "O31": [7.35, 1.3, 6.93], "O32": [4.82, 6.25, 8.56], "O33": [0.79, 5.78, 1.98], "O34": [4.19, 7.6, 5.08], "O35": [7.98, 6.93, 1.69], "O36": [8.7, 7.55, 10.51], "O37": [-0.24, 2.93, 3.08], "O38": [8.14, 6.01, 4.29], "O39": [10.87, 5.4, 5.78], "O40": [4.35, 8.7, 7.47], "O41": [11.38, 2.32, 6.17], "O42": [5.96, 10.83, 7.88], "O43": [2.33, 1.64, 7.45], "O44": [4.88, 3.63, 7.69], "O45": [1.59, -0.82, 7.57], "O46": [10.54, 9.04, 8.75], "O47": [7.94, 2.31, 10.97], "O48": [0.63, 8.27, 6.69], "O49": [7.37, 4.51, 2.29], "O50": [1.61, 0.21, 11.35], "O51": [9.88, 5.38, 2.55], "O52": [4.13, 5.16, 5.46], "O53": [1.75, 9.58, 4.54], "O54": [8.53, -0.8, 2.84], "O55": [9.13, 0.39, 5.13], "O56": [3.86, 10.68, 9.33], "O57": [8.26, 9.83, 7.06], "O58": [7.31, 3.33, 8.68], "O59": [2.26, 4.65, 9.83], "O60": [8.8, 3.46, 6.42], "O61": [4.78, 4.02, 10.45], "O62": [3.35, 6.24, 2.9], "O63": [3.01, 2.12, 10.37], "O64": [1.59, 4.37, 6.51], "O65": [11.44, 6.11, 8.83], "O66": [4.05, 9.95, 0.64], "O67": [9.31, 1.62, 8.73], "O68": [11.15, 5.99, 11.46], "O69": [11.04, 9.53, 3.81], "O70": [12.18, 10.65, 9.55], "O71": [4.76, 1.98, 5.74], "O72": [7.08, 1.96, 2.25], "O73": [11.33, 11.1, 6.94], "O74": [7.05, 5.64, 10.69], "O75": [2.15, 4.15, 3.54], "O76": [9.59, 4.01, 9.84], "O77": [5.38, 1.24, 0.36], "O78": [3.33, -0.32, 5.83], "O79": [6.33, 10.63, 5.29], "O80": [10.3, 9.41, 0.4], "O81": [6.86, 3.3, 4.59], "O82": [6.02, 8.14, 0.68], "O83": [4.99, 3.48, 2.77], "O84": [5.7, 8.91, 9.7], "O85": [4.37, 0.65, 3.6], "O86": [2.46, 1.77, 1.84], "O87": [7.9, 0.17, 0.53], "O88": [1.85, 6.72, 5.0], "O89": [11.48, 3.96, 0.87], "O90": [6.81, 5.27, 6.91], "Si91": [6.59, 3.31, 3.01], "Si92": [7.07, 10.86, 6.71], "Si93": [3.26, 3.67, 10.72], "Si94": [2.26, 5.2, 2.3], "Si95": [9.12, -0.37, 1.41], "Si96": [0.91, 9.81, 3.16], "Si97": [11.12, 5.43, 1.56], "Si98": [4.96, 9.76, 8.54], "Si99": [8.31, 8.41, 6.26], "Si100": [9.52, 10.05, 4.04], "Si101": [4.74, 8.7, -0.11], "Si102": [7.26, 7.19, 0.26], "Si103": [11.75, 9.94, 8.05], "Si104": [6.94, 1.49, 0.7], "Si105": [8.58, 2.77, 9.56], "Si106": [3.35, 6.29, 4.53], "Si107": [4.61, 0.39, 5.17], "Si108": [8.31, 5.74, 2.7], "Li109": [7.16, 6.56, 8.56]}}, "gap_in_hse06_ev": 5.88, "gap_in_r2scan_ev": 4.72, "levels": [{"charges": "+1/0", "above_valence_edge_in_hse06_ev": 4.93, "below_conduction_edge_in_hse06_ev": 0.95, "above_valence_edge_in_r2scan_ev": 4.07, "notes_on_hse06": ["Here a carrier lies mainly on the film's atoms beyond the defect's first neighbours at charge 0, in a trap that the film has anyway or that the defect made."]}], "states_in_hse06": [{"charge": "+1", "unpaired_electrons": 0, "lowest_of_the_charges_tried_at_fermi_levels": "below 4.93 eV", "formation_energy_in_r2scan_ev": -5.22, "correction_included_in_hse06_ev": 0.26, "bonds_of_the_added_Li": "O at 1.93, O at 2.02, O at 2.31 Å", "unpaired_electrons_tried_in_either_method": [0], "starts": {"HSE06": 1, "r²SCAN": 8}, "largest_force_ev_per_angstrom": 0.032, "relaxed_positions_of_atoms_that_moved_over_0.15_angstrom": {"O46": [10.47, 9.18, 8.81], "O67": [9.14, 1.41, 8.78], "O76": [9.61, 3.9, 9.72], "Li109": [9.15, 10.55, 9.09]}}, {"charge": "0", "unpaired_electrons": 1, "carriers": "some trapped elsewhere in the film", "lowest_of_the_charges_tried_at_fermi_levels": "above 4.93 eV", "formation_energy_in_r2scan_ev": -1.16, "bonds_of_the_added_Li": "O at 1.92, O at 2.00, O at 2.29 Å", "atoms_with_most_spin": [{"atom": "Hf1", "spin": 0.41, "from_the_added_atom_angstrom": 7.3, "bonds": "O at 2.00, O at 2.04, O at 2.09, O at 2.19, O at 2.25, O at 2.48 Å"}, {"atom": "Hf7", "spin": 0.25, "from_the_added_atom_angstrom": 7.7, "bonds": "O at 1.95, O at 2.02, O at 2.06, O at 2.10, O at 2.27, O at 2.46 Å"}], "other_minima": [{"uncorrected_energy_over_this_in_hse06_ev": 0.09, "unpaired_electrons": 1}], "unpaired_electrons_tried_in_either_method": [1], "starts": {"HSE06": 3, "r²SCAN": 22}, "largest_force_ev_per_angstrom": 0.016, "relaxed_positions_of_atoms_that_moved_over_0.15_angstrom": {"Hf7": [3.62, 2.44, 3.56], "O20": [2.1, 2.11, 4.97], "O46": [10.48, 9.2, 8.85], "O49": [7.51, 4.42, 2.29], "O67": [9.14, 1.41, 8.79], "O76": [9.62, 3.9, 9.73], "O87": [8.0, 0.17, 0.42], "Li109": [9.17, 10.58, 9.17]}}]}